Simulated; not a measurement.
{"formula": "TiAg", "space_group": "P4/nmm", "property": "plasma frequency and Fermi velocity", "method": {"name": "r²SCAN", "program": "The DFT code and BoltzTraP2 26.3.1", "known_error": "In our tests on 28 metals, its plasma frequencies missed the measured ones by 13% in the median and were mostly too high, most of all in the magnets Fe and FeSn, at 1.7 and 2.6 times the measured."}, "notes": ["BoltzTraP2 interpolated the bands from 4426 irreducible k-points. The sums over the Fermi surface are at 300 K, without spin–orbit coupling. The plasma frequency is Drude's, unscreened. All electrons are taken to have one mean free path λ, which isn't calculated. Correlations that make electrons heavier are left out.", "These are the figures of the magnetic order that is given, and can change much with that order.", "The remaining notes are on the crystal's structure and ground state.", "A crystal with this formula and space group has been made, but this one began from another, predicted structure, and needn't have the same arrangement of atoms."], "caution": "The crystal's structure or ground state is in some doubt; see the notes after the results.", "structure": {"origin_choice": 2, "cell": {"a": 3.251, "c": 6.387}, "sites": [["Ti", "2c", 0.25, 0.25, 0.1271], ["Ag", "2c", 0.25, 0.25, 0.6283]], "relaxed_in": "r²SCAN", "starting_structure": "a calculated one from the Alexandria database"}, "values": {"plasma_frequency_eV": 3.7, "rms_fermi_velocity_1e5_m_per_s": 3.95, "resistivity_times_mean_free_path_1e-16_ohm_m2": 14.8, "lowest_plasma_frequency_eV": 3.03, "highest_plasma_frequency_eV": 3.99, "resistivity_times_mean_free_path_along_best_axis_1e-16_ohm_m2": 12.9, "resistivity_times_mean_free_path_along_worst_axis_1e-16_ohm_m2": 21.0}, "ground_state": {"method": "r²SCAN", "program": "dft", "energy_above_hull_meV_per_atom": 24, "magnetic_order": "antiferromagnetic", "kind_of_order_is_decided_in_this_method": false}, "notes_on_the_results": {"notes": ["The plasma frequency is 3.99 eV in the ab plane and 3.03 along c, with a root mean square of 3.70. On their own k-mesh, these sums have 0.56 states per eV and atom at the Fermi level.", "The resistivity times λ is 12.9 × 10⁻¹⁶ Ω m² in the ab plane and 21.0 along c, with a harmonic mean of 14.8.", "The remaining notes are on the crystal's structure and ground state.", "The crystal lies 24 meV per atom above another structure of this formula, one from the Materials Project in space group P4/nmm too, with much the same sites.", "The magnetic order is undecided, since the lowest states are too close to rank with confidence. Only some starts reach its moments, and DFT often gives such a metal moments that the real one lacks, so this one's may not be real."]}, "run_times": {"this_property": ["r²SCAN single point with band energies, 14 runs (8 atoms, 1,600 k-points, spin-polarised): from 23 s (bands at 110 k-points) to 54 s (bands at 885 k-points) on 16 vCPUs, summing to 9.1 min.", "BoltzTraP2, band interpolation and Boltzmann transport, 4 runs (8 atoms, 12 bands): from 4 s (110 irreducible k-points) to 17 s (1,734 irreducible k-points) on 4 vCPUs (Intel Xeon), summing to 32 s.", "BoltzTraP2, band interpolation and Boltzmann transport (8 atoms, 12 bands, 4,426 irreducible k-points): 62 s on 32 vCPUs (Intel Xeon).", "Together these used 3.0 vCPU-hours."]}}